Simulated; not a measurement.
{"formula": "NbZn16", "space_group": "Cmcm", "property": "plasma frequency and Fermi velocity", "method": {"name": "r²SCAN", "program": "The DFT code and BoltzTraP2 26.3.1", "known_error": "In our tests on 28 metals, its plasma frequencies missed the measured ones by 13% in the median and were mostly too high, most of all in the magnets Fe and FeSn, at 1.7 and 2.6 times the measured."}, "notes": ["BoltzTraP2 interpolated the bands from 3453 irreducible k-points. The sums over the Fermi surface are at 300 K, without spin–orbit coupling. The plasma frequency is Drude's, unscreened. All electrons are taken to have one mean free path λ, which isn't calculated. Correlations that make electrons heavier are left out."], "values": {"plasma_frequency_eV": 3.09, "rms_fermi_velocity_1e5_m_per_s": 4.96, "resistivity_times_mean_free_path_1e-16_ohm_m2": 28.3, "lowest_plasma_frequency_eV": 2.59, "highest_plasma_frequency_eV": 3.58, "resistivity_times_mean_free_path_along_best_axis_1e-16_ohm_m2": 23.7, "resistivity_times_mean_free_path_along_worst_axis_1e-16_ohm_m2": 36.3}, "structure": {"cell": {"a": 7.622, "b": 11.278, "c": 11.468}, "sites": [["Nb", "4c", 0, 0.0472, 0.25], ["Zn", "4a", 0, 0, 0], ["Zn", "4c", 0, 0.2907, 0.25], ["Zn", "8f", 0, 0.1769, 0.64], ["Zn", "8f", 0, 0.3808, 0.533], ["Zn", "8g", 0.1628, 0.6423, 0.25], ["Zn", "16h", 0.1681, 0.1869, 0.0692], ["Zn", "16h", 0.2041, 0.4464, 0.1331]], "relaxed_in": "r²SCAN", "starting_structure": "a calculated one from the Materials Project"}, "ground_state": {"method": "r²SCAN", "program": "dft", "energy_above_hull_meV_per_atom": 0, "magnetic_order": "none"}, "notes_on_the_results": {"notes": ["The plasma frequency is 3.58 eV along c, 3.03 along a and 2.59 along b, with a root mean square of 3.09. On their own k-mesh, these sums have 0.22 states per eV and atom at the Fermi level.", "The resistivity times λ is 23.7 × 10⁻¹⁶ Ω m² along c, 27.7 along a and 36.3 along b, with a harmonic mean of 28.3."]}, "run_times": {"this_property": ["r²SCAN single point with band energies, 13 runs (34 atoms, 108 k-points): from 26 s (bands at 32 k-points) to 5.7 min (bands at 1,278 k-points) on 16 vCPUs (AMD EPYC), summing to 37 min.", "BoltzTraP2, band interpolation and Boltzmann transport, 5 runs (34 atoms): from 2 s (7 bands, 32 irreducible k-points) to 10 s (8 bands, 1,278 irreducible k-points) on 4 vCPUs (Intel Xeon), summing to 23 s.", "BoltzTraP2, band interpolation and Boltzmann transport (34 atoms, 8 bands, 3,453 irreducible k-points): 43 s on 32 vCPUs (AMD EPYC).", "Together these used 10 vCPU-hours."]}}